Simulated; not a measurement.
{"formula": "YCu4Zn", "space_group": "F-43m", "property": "orbital make-up of the electronic states", "method": {"name": "r²SCAN, with Löwdin's projections of the states", "program": "our DFT code", "known_error": "In our tests on 61 crystals, our DFT code and VASP agreed within 0.05 eV on a centre and 1 point on a share nine times in ten, but another choice of orbitals often changes a share by 10 to 60% of itself, and typically moves a centre by 0.1 eV, or by 0.3 for an early metal's d and 0.7 for a metal's p."}, "notes": ["Our DFT code projects the states on free atoms' orbitals, made orthogonal by Löwdin's method, and our own script averages over energy, so counts and shares are approximate.", "A shell's centre is the mean energy of the middle 80% of its filled states, over all its element's atoms, and its marks are the means around their 10% and 90% points. Its count includes its share of the bonds, so a formally empty shell has one too.", "In our tests against measurement (in arXiv:1505.05245 and arXiv:2007.11150), r²SCAN put the d states of Zn and Cd 1.6 to 3.2 eV too high.", "Energies are from the Fermi level, and states are counted down to −12 eV, or −17 for Y 4d and Zn 3d. A shell may have gaps between its marks, so its centre is a mean and needn't be a level. Weight in a distant band can pull a mark far out, and the centre too.", "Densities of states are of both spins, and are converged to about 5%, except beside narrow peaks and in dips. Those at the Fermi level are averaged over about 0.1 eV, so beside a steep edge they take in its tail.", "The d shell of Y is wide enough to take in part of the neighbours' states, so its weight in the filled states and at the Fermi level can be too high."], "caution": "Some of these results are doubtful; see the notes after them.", "structure": {"cell": {"a": 7.037}, "sites": [["Y", "4a", 0, 0, 0], ["Cu", "16e", 0.6237, 0.6237, 0.6237], ["Zn", "4c", 0.25, 0.25, 0.25]], "relaxed_in": "r²SCAN", "starting_structure": "a calculated one from the Alexandria database"}, "values": {"filled_shells": {"Y 4d": {"electrons_per_atom": 2.7, "centre_eV": -2.81, "lower_mark_eV": -5.8, "upper_mark_eV": -0.4}, "Cu 3d": {"electrons_per_atom": 9.7, "centre_eV": -3.19, "lower_mark_eV": -4.3, "upper_mark_eV": -2.1}, "Zn 3d": {"electrons_per_atom": 10.0, "centre_eV": -7.39, "lower_mark_eV": -7.5, "upper_mark_eV": -7.3}}, "states_at_the_fermi_level_per_eV_per_atom": 0.43, "mean_states_per_eV_per_atom_in_ranges_from_the_fermi_level": {"−1.5 to 0 eV": 0.39, "−0.3 to 0 eV": 0.47, "0 to 0.3 eV": 0.44, "0 to 1.5 eV": 0.25}, "shares_at_the_fermi_level_percent": {"Y 4d": 26, "Cu 3d": 17, "the rest": 57}, "states_at_the_fermi_level_per_eV_per_atom_of_its_element": {"Y 4d": 0.66, "Cu 3d": 0.11, "Zn 3d": 0.004}}, "ground_state": {"method": "r²SCAN", "program": "our DFT code", "energy_above_hull_meV_per_atom": 14, "magnetic_order": "none"}, "notes_on_the_results": {"notes": ["Within 1.5 eV of the Fermi level the density of states, per eV and atom and averaged over about 0.1 eV, is highest (0.58) at −0.60 eV. It stays above half of that from −1.03 to +0.28 eV. Within 1.5 eV of the Fermi level it is lowest (0.057) at +0.65 eV.", "The rest of the states lies in shells that aren't named, such as most elements' outer s, or in no orbital, as between the atoms. At the Fermi level it is so large that the named shells are a poor description. Most metals' empty p shells aren't projected on, so their neighbours' counts and shares take in part of that weight."]}, "run_times": {"this_property": ["Our DFT code, r²SCAN single point with density of states (6 atoms, 9×9×9 k-mesh, 16×16×16 k-mesh for the density of states): 28 s on 4 vCPUs (AMD EPYC)."]}}